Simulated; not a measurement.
{"formula": "MnCl2", "space_group": "R-3m", "property": "electric field gradients and quadrupole couplings", "method": {"name": "r²SCAN+U+rVV10 (U = 1.7 eV on Mn)", "program": "dft", "known_error": "In our tests on 74 crystals, none a known magnet or with a U, 83 quadrupole couplings lay typically 10% from the measured ones, but small ones can be far off, and in four salts with nearly degenerate d orbitals Fe's Mössbauer splittings were mostly 1.6 to 3 times too large."}, "notes": ["The gradients are for atoms at rest. Vzz is the tensor's principal value of largest size. A coupling is the size of eQVzz/h, for the isotope's tabulated quadrupole moment Q (Stone, IAEA, INDC(NDS)-0833, 2021).", "The gradients are those of the magnetic state, whose order, uneven filling of the orbitals or slight distortion can give a site a gradient or an asymmetry that the structure's symmetry forbids. Where it makes a site's atoms differ, the largest is given. An NQR line leaves out the hyperfine field of that order, which would split it.", "The remaining notes are on the crystal's structure and ground state.", "In our tests on five chlorides and bromides, the gap in r²SCAN with a U was up to 1.5 eV too narrow.", "r²SCAN+U+rVV10 can choose the wrong magnetic order, or give one to a crystal that really has none."], "structure": {"cell": {"a": 3.692, "c": 17.423}, "sites": [["Mn", "3a", 0, 0, 0], ["Cl", "6c", 0, 0, 0.2536]], "relaxed_in": "r²SCAN+U+rVV10 (U = 1.7 eV on Mn)", "starting_structure": "a calculated one from the Materials Project"}, "values": {"sites": {"Mn": {"Vzz_1e21_V_per_m2": 0.84, "asymmetry": 0.0, "isotope": "55Mn", "quadrupole_coupling_size_MHz": 6.68, "highest_NQR_line_MHz": 2.0}, "Cl": {"Vzz_1e21_V_per_m2": -2.33, "asymmetry": 0.0, "Vzz_axis": "along c", "isotope": "35Cl", "quadrupole_coupling_size_MHz": 4.6, "highest_NQR_line_MHz": 2.3}}}, "ground_state": {"method": "r²SCAN+U+rVV10", "program": "dft", "energy_above_hull_meV_per_atom": 0, "magnetic_order": "antiferromagnetic"}, "notes_on_the_results": {"notes": ["By Löwdin's projections, Cl's p orbital along the axis of Vzz holds 1.89 electrons, and the two across it 1.87 each on average. These counts move charge from anions to cations, so they compare only between sites with like neighbours, and to about 0.03 electron. In our tests an imbalance of under 0.2 electron followed the gradient poorly."]}, "run_times": {"this_property": ["r²SCAN+U+rVV10 single point with electric field gradients (6 atoms, 392 k-points, spin-polarised): 21 s on 4 vCPUs (AMD EPYC).", "r²SCAN+U+rVV10 single point (6 atoms, 392 k-points, spin-polarised): 17 s on 4 vCPUs (AMD EPYC).", "Together these used 2.5 vCPU-minutes."]}}